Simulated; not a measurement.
{"formula": "Zr2Zn3Al3", "space_group": "Pmmm", "property": "relaxed structure and formation energy", "method": {"name": "r²SCAN", "program": "dft", "known_error": "On alloys and other crystals with few anions or none in our tests, it missed measured formation enthalpies by 0.05 eV per atom and volumes by 1.5% on average. Its competing phases and elements may have used any of our builds. Put on one zero, their energies agreed within 0.13 meV per atom in nine of ten, but about one magnetic run in fifty ended in another state."}, "notes": ["A learned potential took the relaxation's first steps, and DFT finished it. No distortion of lower symmetry was looked for, except any that an order of spins or orbitals brings, so the crystal may be unstable against one.", "The hull is built from a list of measured and predicted phases of these elements, in the same method. Most of those were relaxed by a learned potential and then loosely by DFT, which in a few left the potential's cell as it was.", "In our tests the cohesive energies of 22 transition metals missed by 0.4 eV per atom on average, and a compound carries its elements' errors in proportion.", "The states at the Fermi level are averaged over about 0.1 eV.", "A label such as Zn1 counts that element's sites, in the structure's order.", "The formation energy is relative to ω-Zr (lower in r²SCAN than its usual form), hcp Zn and fcc Al."], "structure": {"cell": {"a": 4.031, "b": 4.055, "c": 8.127}, "sites": [["Zr", "2q", 0, 0, 0.2515], ["Zn", "1b", 0.5, 0, 0], ["Zn", "1e", 0, 0.5, 0], ["Zn", "1g", 0, 0.5, 0.5], ["Al", "1d", 0.5, 0, 0.5], ["Al", "2t", 0.5, 0.5, 0.2436]], "relaxed_in": "r²SCAN", "before_relaxation": {"source": "a calculated one, made by putting other elements into a structure from the Materials Project or the Crystallography Open Database and relaxing it with the learned potential PET-OMat", "space_group": "Pmmm", "cell": {"a": 4.045, "b": 4.076, "c": 8.221}, "sites": [["Zr", "2q", 0, 0, 0.2521], ["Zn", "1b", 0.5, 0, 0], ["Zn", "1e", 0, 0.5, 0], ["Zn", "1g", 0, 0.5, 0.5], ["Al", "1d", 0.5, 0, 0.5], ["Al", "2t", 0.5, 0.5, 0.2445]]}}, "values": {"formation_energy_eV_per_atom": -0.486, "energy_above_hull_meV_per_atom": 0, "cohesive_energy_eV_per_atom": 3.81, "band_gap_eV": 0.0, "states_at_fermi_level_per_eV_per_atom": 0.28, "unenhanced_sommerfeld_coefficient_mJ_per_K2_per_mol_of_atoms": 0.65, "density_g_per_cm3": 5.74, "volume_Å3_per_atom": 16.61, "magnetic_order": "none", "dimensions_of_bonding": 3, "is_polar": false, "nearest_neighbours_Å": {"Zn–Al": 2.83, "Zr–Al": 2.85}, "neighbours": {"Zr": "6 Al (2 at 2.85 and 4 at 2.86 Å) and 6 Zn (2 at 2.86, 2 at 2.87 and 2 at 2.88 Å) [cuboctahedron]", "Zn1": "4 Al at 2.83 Å, 4 Zn at 2.86 Å and 4 Zr at 2.87 Å [cuboctahedron]", "Zn2": "4 Al at 2.83 Å, 4 Zn at 2.86 Å and 4 Zr at 2.88 Å [cuboctahedron]", "Zn3": "8 Al (4 at 2.86 and 4 at 2.90 Å) and 4 Zr at 2.86 Å [cuboctahedron]", "Al1": "4 Zr at 2.85 Å, 4 Zn at 2.86 Å and 4 Al at 2.91 Å [cuboctahedron]", "Al2": "6 Zn (4 at 2.83 and 2 at 2.90 Å), 4 Zr at 2.86 Å and 2 Al at 2.91 Å [cuboctahedron]"}, "lowest_mixture_of_other_formulas": [{"formula": "ZrZn2Al", "space_group": "P4/mmm", "share_of_atoms": 0.5, "formation_energy_eV_per_atom": -0.435, "structure_is_from": "Alexandria"}, {"formula": "ZrZnAl2", "space_group": "P4/mmm", "share_of_atoms": 0.5, "formation_energy_eV_per_atom": -0.516, "structure_is_from": "the Materials Project"}], "energy_above_that_mixture_meV_per_atom": -10}, "notes_on_the_results": {"notes": ["Another structure of this formula, one from our own calculations in space group Im-3m, lies 4 meV per atom below the crystal, which counts as a tie, and has nearly the same volume.", "The relaxed crystal is itself among the listed phases, one built by analogy with a form of Zr₂Zn₃Ga₃.", "No lower state came from starting with parallel spins."]}, "run_times": {"relaxation_and_ground_state": ["The learned potential PET-MAD, first guess at the structure, which DFT may not use (8 atoms): 11 s on 4 vCPUs (AMD EPYC).", "r²SCAN single point, 5 runs (8 atoms): from 6 s (216 k-points, light settings) to 18 s (648 k-points) on 4 vCPUs, summing to 64 s.", "r²SCAN relaxation, 2 runs (8 atoms): 9 s (294 k-points, 5 steps) and 10 s (648 k-points, 4 steps) on 16 vCPUs (AMD EPYC).", "r²SCAN single point with band energies (8 atoms, 320 k-points, bands at 292 k-points): 8 s on 16 vCPUs (AMD EPYC).", "Together these used 12 vCPU-minutes."]}}